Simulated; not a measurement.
{"defect": "a dangling bond on C, backed by three Si", "passivant": "OH", "place": "1.0 Å into the 4H-SiC from interface 2, the C face, (000-1), of 4H-SiC under SiO₂", "stack": "SiO₂ on the polar faces of 4H-SiC", "series": ["one dangling bond's passivants (at H185, a dangling bond on C, backed by three Si) in a stack of SiO₂ on the polar faces of 4H-SiC, by the passivant", "OH on the dangling bonds in a stack of SiO₂ on the polar faces of 4H-SiC"], "model": "The clean cell has 282 atoms and is 11.1 × 11.1 Å in the plane. It repeats 15 Å of 4H-SiC and 11 Å of amorphous SiO₂, with no vacuum. In the plane the 4H-SiC has r²SCAN's lattice constant (a = 3.078 Å). The film is one small, fully bonded network of about 2.2 g/cm³, which stands in for the glass. Interface 1 has 11 Si–O bonds to the film, with one C adatom on three Si. Interface 2 has eight C–Si and three C–O bonds to the film. The cell is one of 48 networks that were annealed by switching bonds under a model of springs, with eight H atoms on chosen sorts of site. The learned potential PET-MAD relaxed the lowest, and r²SCAN chose among eight for a low energy, a clean gap, a small field in the channel and a usual density. The cell was aged until 47 anneals and pushes with PET-MAD proposed nothing that r²SCAN put 0.01 eV lower. r²SCAN then relaxed its atoms and its period. A real interface has many local structures, and this is only one.", "method": "Plane-wave PAW DFT in our DFT code, with waves that fade out about a cutoff of 510 eV and end at 561, the one k-point (¼, ¼, ¼) and 0.01 eV of Gaussian smearing. The meta-GGA r²SCAN and the screened hybrid HSE06 each relaxed all the atoms, at a fixed lattice. The learned potential PET-MAD, which knows no charge, relaxed 12 starts of the bare defect and 48 with the passivant, and proposed their forms. Rough neutral single points, and then the relaxed states' orbitals, suggested which charges could be stable with the Fermi level between about -1.6 and 4.7 eV on HSE06's scale below. No charge past ±4 was tried, nor past ±2 in a cell that differs from the clean one only by an O atom or an added H. r²SCAN relaxed the likeliest forms, and any that were built by rule, with the charge +1, 0 or −1 when bare and +2, +1 or 0 with the passivant. In each charge that the passivated one held, it also relaxed any new form among the lowest two that another learned potential found from those forms and 32 or more distortions. For the passivated defect that search had two rounds, whose starts and forms are counted together, repeats included. The second had more and other distortions, and handed up to twice as many forms to r²SCAN. HSE06 relaxed the lowest of them, and further starts. Each charge's lowest state was then solved again with a free spin and a search for lower electronic states. A charge counts only if it stays at the defect, and its periodic images are removed by this study's own solution of Komsa and Pasquarello's model for layered dielectrics. The single points are only of the charges that HSE06 holds. So small a cell can't show a shallow level. A layer's band edges are calculated apart, in the same functional on a k-mesh, and lined up by the potential at its inner atoms. They are the bulk material's, and lack a thin layer's confinement, though a monolayer's are those of the lone sheet. A crystal's have r²SCAN's shift from spin–orbit coupling, which nothing else has, and a glass's lie in the tails of its bands. No energy has vibrations or temperature.", "known_errors": "Against 10 measured activation energies of H₂'s reaction with dangling bonds and of the H's loss, with zero-point terms, HSE06 was 0.35 eV off on average (16% of their size). That missed our marks, but beat predicting no change between like cases. The others' mean misses were: HISS 0.36 eV (17%), r²SCAN 0.39 eV (18%). At the Si and Ge of a channel, its barriers counted from H₂ in the gas were on average 0.33 eV too low (21%), and its energies to free an H atom 0.48 eV too high (18%). Some of the measured barriers count from H₂ dissolved in the oxide, which could move that first error by 0.1 eV (6%) either way. Those are all in Si, SiGe, SiC or SiO₂, and no other material's, passivant's or step's energy was checked. r²SCAN's anharmonic X–H stretches were on average 2.6% from 12 measured ones, some of them on free surfaces. That failed our check, as it did no better between like cases than predicting no change. Against 10 measured levels of dangling bonds at Si and SiC under SiO₂, HSE06 was 0.58 eV off on average (28% of the gap). That failed our check, as it did no better between like cases than predicting no change. On Si its +1/0 levels were on average 0.31 eV too low (28%), and its 0/−1 levels 0.13 eV too high (12%). On SiC those of a C adatom over a second-layer C, which may not be the measured centre, were 2.01 eV too high (62%). On the hollow site, which was tried afterwards, its +1/0 level was 0.43 eV too low (13%), and its 0/−1 level 0.92 eV too high (28%). Against 46 measured levels of main-group defects in bulk crystals, placed in the middle of such stacks' channels, HSE06 gave a value for 43, and was 0.13 eV off on average (7% of the gap). That missed our marks, but beat predicting no change between like cases. Against 24 measured levels of transition metals placed likewise, HSE06 was 0.18 eV off on average (13% of the gap). That passed our check. Against 9 measured levels in insulators, which are less surely assigned, HSE06 gave a value for 7, and was 0.54 eV off on average (8% of the insulator's calculated gap), mostly too low. That missed our marks, but beat predicting no change between like cases. Against 36 measured valence offsets at insulators, HSE06 was 0.73 eV off on average (36% of their size), mostly too low. That missed our marks, but beat predicting no change between like cases. HSE06's isotropic hyperfine couplings were a median of 22% from 9 measured ones. That missed our marks, but beat predicting no change between like cases. This stack's HSE06 barrier for holes from 4H-SiC into amorphous SiO₂, at its (0001) face, is 0.64 eV (23%) under the median of 4 laboratories' measurements, which span 1.1 eV. This stack's HSE06 barrier for electrons from the valence edge of 4H-SiC into amorphous SiO₂, at its (0001) face, is 0.72 eV (12%) under one laboratory's measurement. A 4×4 k-mesh moved r²SCAN's formation energies of seven defects by up to 0.03 eV (about 1%) in a stack on Si that is 12 Å wide, and a Si vacancy's by 0.18 eV (about 5%) in one of 11 Å. The search for forms had one round unless the method says two, and it can miss a lower one, above all in a glass. After one round, a harder search put some charge over 0.1 eV lower in r²SCAN in 18 of 70 random defects, by 0.55 eV on average (19% of those formation energies) and up to 1.3. After two, a third round did so in 8 of 50 others, by 0.47 eV on average (23% of those formation energies) and up to 1.0. A state with fewer than two unpaired electrons had our DFT code's light search for lower electronic states, and its standard one lowered none of 180 such states. In 139 defects, VASP's r²SCAN levels on the same structures differed by 0.02 eV on average (0.8% of the first layer's HSE06 gap). In 73 cases drawn at random, a wider search from another seed found a passivated form over 0.1 eV lower in r²SCAN for 21, by up to 3.44 eV (74% of its binding energy). In 69 cases, VASP's r²SCAN binding energy on the same structures differed by 0.03 eV on average (0.5%).", "notes": ["The stack was built round an H atom at this site, so a larger passivant may have less room than one that was there as the insulator grew.", "In each charge the search preferred forms in which the passivant stays as a cap on that atom. One with other bonds can be lower.", "Bare: At a level outside the gap of 4H-SiC, one of the two charges would in time give its carrier to those bands. It stays at the defect here, since this thin cell's gap is wider or its own atoms hold it.", "With the passivant: Other charges were tried only in r²SCAN, which gave none that HSE06 took up. This cell can't show a shallow level.", "With the passivant: The defect may have further levels in its own layer's wider gap, since a charge whose orbital lies in the bands of 4H-SiC can't be kept on it here.", "With the passivant: In charge 0 it lies 0.3 Å into the amorphous SiO₂ from interface 2, the C face, (000-1), of 4H-SiC under SiO₂."], "conventions": "Edges, levels and orbitals count from each functional's own valence edge of 4H-SiC, where that layer comes nearest to the bare defect. A built-in field makes that edge vary with depth, which moves any energy that changes the charge. A binding energy is what it takes to remove the passivant, and a reaction energy is negative where passivation gives energy off. An energy at an edge or at mid-gap has the Fermi level there in 4H-SiC, and each defect in its lowest held charge. Atoms keep their numbers in the clean stack, added ones follow those, and z runs across the layers. Each near atom is at its periodic image nearest the defect, so a bond may cross the cell's edge. An IAO charge is an atom's charge in our DFT code's intrinsic atomic orbitals.", "band_edges_eV": {"HSE06": {"4H-SiC": {"valence": 0.0, "conduction": 3.13}, "amorphous SiO₂": {"valence": -2.36, "conduction": 5.11}}, "HISS": {"4H-SiC": {"valence": 0.0, "conduction": 3.67}, "amorphous SiO₂": {"valence": -2.67, "conduction": 5.87}}, "TASK": {"4H-SiC": {"valence": 0.0, "conduction": 2.96}, "amorphous SiO₂": {"valence": -2.12, "conduction": 6.38}}, "r²SCAN": {"4H-SiC": {"valence": 0.0, "conduction": 2.6}, "amorphous SiO₂": {"valence": -1.92, "conduction": 4.44}}, "G₀W₀ from HSE06, in the bulk crystal, on HSE06's scale, with no like correction to the defect's levels": {"known_error": "G₀W₀'s edges aren't shown to be better than the hybrids'. It has no vertex terms or vibrations, its gap of Si is 1.41 eV, or 26% over the 1.12 measured at room temperature, and a start from r²SCAN made seven crystals' gaps 6 to 15% narrower.", "4H-SiC": {"valence": -0.68, "conduction": 3.01}}}, "binding_energy_eV": {"against a free OH radical": {"with both in charge 0": {"HSE06": 3.0, "HISS": 3.0, "r²SCAN": 3.01}, "at the valence edge": {"HSE06": 3.0, "HISS": 3.0, "r²SCAN": 3.01}, "at mid-gap": {"HSE06": 3.0, "HISS": 3.0, "r²SCAN": 3.01}, "at the conduction edge": {"HSE06": 1.63, "HISS": 1.52, "r²SCAN": 1.78}}}, "reaction_energy_at_mid-gap_eV": {"exchanging atoms with O₂ molecules and H₂ molecules": {"HSE06": -2.61, "HISS": -2.77, "r²SCAN": -2.56}, "from H₂O, giving off 1/2 H₂": {"HSE06": 0.0, "HISS": -0.01, "r²SCAN": -0.08}}, "effect on the gap of 4H-SiC": {"bare, it has a deep level in the gap; with the passivant, it is neutral across the gap": ["HSE06", "HISS", "r²SCAN"]}, "lowest_held_charges_as_the_Fermi_level_rises_through_that_gap": {"bare": {"HSE06": ["0", "−1"], "HISS": ["0", "−1"], "TASK": ["0", "−1"], "r²SCAN": ["0", "−1"]}, "passivated": {"HSE06": ["0"], "HISS": ["0"], "r²SCAN": ["0"]}}, "charge_transition_levels_eV": {"bare": {"+1/0": {"HSE06": -0.19, "HISS": -0.16, "TASK": -0.34}, "0/−1": {"HSE06": 1.77, "HISS": 2.2, "TASK": 1.34, "r²SCAN": 1.37}}, "passivated": "No deep level was found."}, "agreement_of_the_functionals": {"spread_of_the_binding_energy_at_mid-gap": "0.01 eV, or 0% of HSE06's binding energy", "all_give_the_reaction_with_the_elements_one_sign": true, "all_give_one_effect_on_the_gap": true}, "bare_at_mid-gap_in_HSE06": [{"charge": "0", "net_spin_moment_mu_B": 1, "atoms": [{"atom": "C4", "bonds_angstrom": {"Si30": 1.839, "Si18": 1.84, "Si21": 1.845}, "bond_angles_degrees": [113.6, 115.2, 115.6], "iao_charge": -0.83, "iao_charge_in_the_clean_stack": -0.99}], "largest_move_of_a_host_atom_angstrom": {"within 5 Å": 0.15, "beyond": 0.01}, "hirshfeld_spins": {"C4": 0.6}, "hyperfine_couplings_MHz": [{"atom": "C4", "isotope": "C-13", "isotropic": 101.3, "principal_values": [36.4, 36.4, 231.0]}, {"atom": "Si21", "isotope": "Si-29", "isotropic": 32.5, "principal_values": [31.5, 31.8, 34.3]}, {"atom": "Si18", "isotope": "Si-29", "isotropic": 31.4, "principal_values": [30.0, 30.7, 33.3]}, {"atom": "Si30", "isotope": "Si-29", "isotropic": 31.4, "principal_values": [29.9, 30.9, 33.2]}], "localised_orbitals": [{"eV": 2.23, "spin": "down", "filling": 0.0, "share_on_the_near_atoms": 0.86, "largest_shares": {"C4": 0.56}}], "included_correction_for_periodic_images_eV": 0.0}], "passivated_in_HSE06": [{"charge": "0", "net_spin_moment_mu_B": 0, "atoms": [{"atom": "O283", "bonds_angstrom": {"H284": 0.966, "C4": 1.439}, "bond_angles_degrees": [111.8], "iao_charge": -0.57}, {"atom": "H284", "bonds_angstrom": {"O283": 0.966}, "iao_charge": 0.37}, {"atom": "C4", "bonds_angstrom": {"O283": 1.439, "Si18": 1.879, "Si30": 1.879, "Si21": 1.883}, "bond_angles_degrees": [101.0, 106.2, 109.8, 111.2, 111.6, 116.8], "iao_charge": -0.58, "iao_charge_in_the_clean_stack": -0.99}], "new_bonds_angstrom": {"C4–O283": 1.44, "O283–H284": 0.97}, "largest_move_of_a_host_atom_angstrom": {"within 5 Å": 0.35, "beyond": 0.12}, "included_correction_for_periodic_images_eV": 0.0, "near_atoms_angstrom": {"O283": [0.3, -0.19, -0.31], "H284": [-0.41, 0.24, -0.81], "C4": [0.11, -0.05, 1.11], "Si30": [-1.2, 1.17, 1.68], "Si18": [-0.31, -1.77, 1.75], "Si21": [1.83, 0.48, 1.66], "O282": [-1.64, 1.43, -1.33], "O271": [-1.82, -2.21, -0.33], "O251": [0.72, 2.43, -1.39], "Si198": [-0.75, 2.73, -0.8], "O273": [2.12, -1.2, -1.86], "C1": [-0.76, 2.87, 1.06], "Si204": [-3.06, 0.72, -0.85], "C8": [3.07, -0.72, 0.9], "O261": [-0.33, -2.2, -2.49], "Si209": [3.18, -0.39, -0.96], "Si208": [1.01, -1.42, -3.0], "O243": [0.55, -0.03, -3.66], "C45": [-1.17, 1.17, 3.55], "C36": [1.83, 0.46, 3.54], "C33": [-0.3, -1.78, 3.59]}}], "hydrogen's_vibrations_in_r²SCAN": {"charge": "0", "stretches_with_only_that_bond's_atoms_moving_per_cm": [{"bond": "O283–H284", "length_angstrom": 0.969, "with_H": {"harmonic": 3593, "anharmonic_fundamental": 3354}, "with_D": {"harmonic": 2616, "anharmonic_fundamental": 2489}}]}, "higher_forms_with_the_passivant": {"charge 0": {"r²SCAN": [{"eV_higher": 0.04, "net_spin_moment_mu_B": 0, "new_bonds_angstrom": {"C4–O283": 1.46, "O283–H284": 0.97}}]}}, "charges_tried_and_not_held_with_the_passivant": {"r²SCAN": {"+2": "a hole lay in the stack's own filled states, wholly or in part", "+1": "a hole lay in the stack's own filled states, wholly or in part"}}, "run_times": ["r²SCAN relaxation in our DFT code, 16 runs (281 to 283 atoms): 48 to 311 s each on 16 vCPUs (AMD EPYC, AMD EPYC 9755, Intel Xeon).", "search of the defect's forms with the learned potential PET-MAD, 3 runs (281 to 283 atoms): 245 to 784 s each on 16 vCPUs (AMD EPYC).", "r²SCAN single point with a search for lower states in our DFT code, 5 runs (281 to 283 atoms): 83 to 288 s each on 16 vCPUs (AMD EPYC, Intel Xeon).", "r²SCAN rough single points on the proposed forms in our DFT code, 5 runs (281 to 283 atoms): 38 to 134 s each on 16 vCPUs (AMD EPYC, Intel Xeon).", "HSE06 relaxation in our DFT code, 2 runs (282 to 283 atoms): 221 to 349 s each on 16 vCPUs (AMD EPYC, Intel Xeon).", "HSE06 single point with a search for lower states in our DFT code, 4 runs (281 to 282 atoms): 29 to 37 s each on one H200.", "HSE06 relaxation in our DFT code, 3 runs (281 atoms): 14 to 25 s each on one H200.", "HISS single point with a search for lower states in our DFT code, 4 runs (281 to 282 atoms): 48 to 66 s each on one H200.", "TASK single point with a search for lower states in our DFT code, 4 runs (281 to 282 atoms): 84 to 507 s each on 16 vCPUs (AMD EPYC).", "relaxations with a learned potential, and not DFT, 2 runs (283 atoms): 7 to 13 s each on one shared H100.", "HSE06 single point with a search for lower states in our DFT code (283 atoms): 1,008 s on 32 vCPUs (AMD EPYC 9755).", "HISS single point with a search for lower states in our DFT code (283 atoms): 599 s on 32 vCPUs (AMD EPYC).", "r²SCAN displacements of hydrogen in our DFT code (283 atoms): 320 s on 16 vCPUs (Intel Xeon)."]}